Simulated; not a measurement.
{"formula": "Cu2TiSe3", "space_group": "C2/m", "property": "point defect", "of": {"defect": "Ti vacancy"}, "method": {"name": "HSE06 supercell at one k-point, with the atoms held where r²SCAN left them after a search in PBEsol, and corrected for its size", "program": "VASP 6.6.1, with our DFT code for the band gap and the permittivities, and pydefect 0.10.1 for the correction"}, "notes": ["Charges from +2 to −4 were calculated, in a supercell of 48 atoms whose images lie 10.1 Å apart. There, at one mean-value k-point, away from Γ, VASP relaxed 43 defect structures with PBEsol, and then, with r²SCAN, the best at each charge that the defect held. A relaxation stops, often at its first step in the second functional, once it is predicted to gain under 4 meV more in the first or 8 meV in the second, and that gain is counted. One that runs out of steps may have up to 50 meV left. The size correction (after Kumagai and Oba) uses a static permittivity of 12 to 31 by axis, from our DFT code's perturbation theory with r²SCAN. That functional gives this crystal a direct gap of only 0.47 eV, so the permittivity is a rough one, from a coarse k-mesh that avoids the points of high symmetry.", "Only the nearest neighbours are listed, so longer bonds may be left out.", "The remaining notes are on the crystal's structure and ground state.", "r²SCAN puts Cu's and Ag's filled d levels too high, so such a compound's gap is typically 0.6 to 1.1 eV too narrow, and can close."], "caution": "Some of these results are doubtful; see the notes after them.", "values": {"host_band_gap_eV": 0.84, "further_charges_may_be_stable": true}, "structure": {"cell": {"a": 18.724, "b": 3.758, "c": 6.691, "beta": 95.09}, "sites": [["Cu", "4i", 0.0418, 0, 0.1635], ["Cu", "4i", 0.2898, 0, 0.5626], ["Ti", "4i", 0.3532, 0, 0.9427], ["Se", "4i", 0.0901, 0, 0.8431], ["Se", "4i", 0.2448, 0, 0.2107], ["Se", "4i", 0.4172, 0, 0.6409]], "relaxed_in": "r²SCAN", "starting_structure": "a calculated one, made by putting other elements into a structure from the Materials Project or the Crystallography Open Database and relaxing it with the learned potential PET-OMat"}, "ground_state": {"method": "r²SCAN", "program": "our DFT code", "energy_above_hull_meV_per_atom": 0, "magnetic_order": "none"}, "notes_on_the_results": {"notes": ["VASP then ran HSE06 on four of the defect's structures and on the perfect cell, with the atoms held. Those are the states that were stable in r²SCAN or might become so, and the hybrid hasn't tested any other charge. The valence-band top is the perfect cell's highest level, moved by r²SCAN's step from its k-point to the true top, and the gap of 0.8 eV is HSE06's by our DFT code.", "As the Fermi level rises through the gap, the defect's charge goes from 0 to −2, then −3. (0/−2) lies 0.22 eV above the valence-band top and 0.62 eV below the conduction-band bottom. It takes more than one electron at once (negative U), and there the charge −1 lies 0.12 eV higher by a hydrogen-like estimate. (−2/−3) lies 0.71 eV above the valence-band top and 0.13 eV below the conduction-band bottom. No positive state was found to be stable in the gap.", "Counting from the valence-band top, the study from r²SCAN's energies, in the same gap, has (0/−1) at 0.03 eV; (−1/−2) shallow, about 0.1 eV from the valence-band top by a hydrogen-like model.", "At a charge of −3, with one unpaired electron and 56% of the atoms' spin on one Se and three Cu, one Cu atom nearby moves 1.2 Å towards the site, and then has 3 Se at 2.27 to 2.37 Å. At a charge of −2, one Cu atom nearby moves 1.2 Å towards the site, and then has 3 Se at 2.26 to 2.36 Å. At a charge of 0, one Se atom nearby moves 1.7 Å towards the site, and then has 3 Cu at 2.43 Å and 2 Se at 2.74 Å.", "At a charge of −2 or above, the vacancy's holes can bond the anions around it in many ways. So further starting structures brought those anions together, or moved one towards the empty site. The most promising new structures, if any, were also relaxed in r²SCAN, and count where it finds them clearly lower. A still lower one isn't ruled out. That near the conduction-band bottom, and at so high a charge, (−2/−3) may not lie in the gap at all, given the error of the correction for the cell's size.", "The study in r²SCAN has these doubts, which the hybrid hasn't tested. With the Fermi level at the conduction-band bottom, Cu on Ti's site and a distant vacancy of Cu together cost 0.6 eV less, so there this vacancy may turn into such a pair.", "A charge of −1 came out stable in r²SCAN, and here its energy is only an estimate, so the level that skips it may be false."], "on_the_method": {"known_error": "This sort of defect wasn't checked systematically, but donors' levels deeper than 0.1 eV were 0.3 eV from measured ones on average, and anion vacancies' 0.5 eV."}}, "run_times": {"this_property": ["Our DFT code, r²SCAN single point (12 atoms, 36 k-points): 9 s on 4 vCPUs (Intel Xeon).", "Our DFT code, HSE06 single point with band energies (12 atoms, 80 k-points, bands at 4 k-points): 4.3 min on 16 vCPUs (AMD EPYC).", "Our DFT code, HSE06 single point (12 atoms, 80 k-points): 3.1 min on 16 vCPUs (AMD EPYC).", "Our DFT code, r²SCAN single point with band energies (12 atoms, 135 k-points, bands at 4 k-points): 23 s on 4 vCPUs (Intel Xeon).", "Our DFT code, r²SCAN DFPT permittivity and Born charges with their ground state (12 atoms, 36 k-points): 3.6 min on 16 vCPUs (AMD EPYC).", "Our DFT code, r²SCAN DFPT Γ-point phonons with their ground state (12 atoms, 36 k-points): 16 min on 16 vCPUs (AMD EPYC).", "pydefect, finite-size charge corrections, 42 runs: 2 to 4 s each on 4 vCPUs (AMD EPYC), summing to 1.9 min.", "Its runs, timed or not, include those on the perfect crystal, and the semilocal search for the defect's structures."]}}